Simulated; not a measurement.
{"formula": "Mg3HgSe4", "space_group": "P-43m", "property": "point defect", "of": {"defect": "interstitial Mg"}, "method": {"name": "r²SCAN+rVV10 supercell at one k-point, searched from several starting structures in PBEsol, corrected for its size, and set against HSE06's band edges", "program": "VASP 6.6.1, with our DFT code for the band edges and the permittivity, and pydefect 0.10.1 for the correction"}, "notes": ["Charges from +2 to 0 were calculated, in a supercell of 48 atoms whose images lie 10.4 Å apart. There, at one mean-value k-point, away from Γ, VASP relaxed seven defect structures with PBEsol, and then, with r²SCAN+rVV10, the best at each charge that the defect held. A relaxation stops, often at its first step in the second functional, once it is predicted to gain under 4 meV more in the first or 8 meV in the second, and that gain is counted. One that runs out of steps may have up to 50 meV left. The size correction (after Kumagai and Oba) uses a static permittivity of 9.2.", "Only its likeliest places were calculated, so a lower one may have been missed. Only the nearest neighbours are listed, so longer bonds may be left out.", "The remaining notes are on the crystal's structure and ground state.", "The gap in r²SCAN+rVV10 is typically 20 to 30% too narrow, by our tests.", "With spin–orbit coupling a gap in r²SCAN+rVV10 is usually too narrow, so it needn't be nearer the real one than the gap without."], "caution": "Some of these results are doubtful; see the notes after them.", "structure": {"cell": {"a": 5.979}, "sites": [["Mg", "3c", 0, 0.5, 0.5], ["Hg", "1a", 0, 0, 0], ["Se", "4e", 0.2575, 0.2575, 0.2575]], "relaxed_in": "r²SCAN+rVV10", "starting_structure": "a calculated one, made by putting other elements into a structure from the Materials Project or the Crystallography Open Database and relaxing it with the learned potential PET-OMat"}, "values": {"host_band_gap_eV": 2.33, "stable_charges": [2, 0], "further_charges_may_be_stable": true, "transition_levels": [{"charges": "+2/0", "above_valence_band_eV": 2.15, "below_conduction_band_eV": 0.18}], "formation_energy_with_fermi_level_at_valence_band_top_eV": {"+2": -1.12, "0": 3.17}, "formation_energy_with_fermi_level_in_mid_gap_eV": 1.21, "growth_for_these_energies": {"favours_the_defect": "most", "chemical_potentials_from_elements_at_0_K_eV": {"Mg": -2.44}, "in_equilibrium_with": ["the phases into which the crystal would decompose, in its place", "elemental Hg", "solid HgSe from the Materials Project", "solid MgSe from the Materials Project"]}, "opposite_growth": {"chemical_potentials_from_elements_at_0_K_eV": {"Mg": -2.88}, "in_equilibrium_with": ["the phases into which the crystal would decompose, in its place", "solid MgSe from the Materials Project", "solid MgSe₂ from the Materials Project"], "adds_to_formation_energy_eV": 0.44}}, "ground_state": {"method": "r²SCAN+rVV10", "program": "our DFT code", "energy_above_hull_meV_per_atom": 31, "magnetic_order": "none"}, "notes_on_the_results": {"notes": ["Aligned by the mean electrostatic potential, HSE06's valence-band top lies 0.31 eV below r²SCAN+rVV10's, and its conduction-band bottom 0.19 eV above r²SCAN+rVV10's, whose gap is 1.83 eV with the supercell's settings. These values leave out spin–orbit coupling, which narrows the ground state's gap by 0.12 eV. Unless it is said below, a deep level stays put while those edges move, so its depth changes by that edge's shift.", "The level (+2/0) takes more than one electron at once, but there the charge +1 lies 0.07 eV higher by a hydrogen-like estimate, so near that a negative U isn't shown.", "At a charge of +2, it has 4 Se at 2.52 Å. At a charge of 0, it has 4 Se at 2.56 to 2.83 Å and 1 Hg at 2.61 Å, and one Hg atom has moved 1.5 Å off its site.", "These energies put the crystal 31 meV per atom above its competing phases of other formulas, so it is taken as level with them, which narrows the chemical potentials' range or fixes them. From its element at 0 K, whatever else that would form, it costs 2.44 eV less.", "No run was made at a negative charge, since the search stops where PBEsol shows no level of the defect's own for more electrons, so such a state isn't ruled out.", "With the Fermi level less than 0.56 eV above the valence-band top its energy is below zero, so it would form until it had pushed the Fermi level back.", "Another form of this crystal is 1 meV per atom lower, so this one may be unstable to a distortion that this supercell can't hold."], "on_the_method": {"known_error": "This sort of defect wasn't checked systematically, but donors' levels deeper than 0.1 eV were 0.4 eV from measured ones on average, and anion vacancies' 0.6 eV; formation energies were 0.5 eV off for Schottky and Frenkel pairs, nearly all in halides, and a like calculation of neutral oxygen vacancies was 0.8 eV off."}}, "run_times": {"this_property": ["Our DFT code, r²SCAN single point, 2 runs (8 atoms): 7 s (54 k-points) and 8 s (256 k-points) on 4 vCPUs.", "Our DFT code, r²SCAN single point with band energies, 2 runs (8 atoms, 54 k-points): 6 s (bands at 2 k-points) and 9 s (bands at 19 k-points) on 4 vCPUs.", "Our DFT code, HSE06 single point (8 atoms, 54 k-points): 16 s on 16 vCPUs (AMD EPYC).", "Our DFT code, r²SCAN single point with band energies (8 atoms, 5×5×5 k-mesh, bands at 4 k-points): 8 s on 4 vCPUs (Intel Xeon 6975P-C).", "Our DFT code, r²SCAN DFPT Γ-point phonons, permittivity and Born charges with their ground state (8 atoms, 5×5×5 k-mesh, further k-points of its own for the field's response): 93 s on 4 vCPUs (Intel Xeon 6975P-C).", "pydefect, finite-size charge corrections, 13 runs: 2 to 4 s each on 4 vCPUs (AMD EPYC), summing to 37 s.", "Its runs, timed or not, include those on the perfect crystal, and any on an element, but not those behind its hull of competing phases."]}}